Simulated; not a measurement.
{"material": "amorphous Al₀.₅Si₀.₅N₁.₁₇ on Si", "family": "amorphous insulators on silicon, germanium and other cubic channels", "design": {"channel": "Si", "host": "Al", "guest": "Si", "share": 0.5, "nitrogen": 1}, "what": "band alignment of amorphous Al₀.₅Si₀.₅N₁.₁₇ and Si(001), as the mean of 10 stacks", "method": "A stack is periodic, with two abrupt interfaces on Si(001), and has no native oxide, interlayer, hydrogen or fixed charge. The insulator has just enough extra anions to take the electrons of the faces' cut bonds. The insulator was melted and quenched between the faces by the learned potential PET-MAD, with every mass set to 25 u, under restraints that keep the channel whole, its back bonds free of anions, the anions apart and the film unpolarised. Then r²SCAN relaxed it for up to about eight steps at one k-point, with the channel's inner planes held, and lined up the two sides by the potentials at their atoms. The insulator's edges are medians over 5 cells of the glass alone, which PET-MAD quenched and r²SCAN relaxed. They are from PBE0 with 1/ε∞ of exact exchange, in one snapshot of PET-MAD's zero-point and 300 K vibrations. The channel's edges are HSE06's at r²SCAN's lattice, with the valence edge raised as spin–orbit coupling raises r²SCAN's. The code is our DFT code, but for the channel's lattice and spin–orbit shift and the glass's ε∞, which are VASP's. The optical permittivity is from r²SCAN in VASP.", "check_against_measurements": {"summary": "This method failed its check, against internal photoemission from one group on 12 channels and photoemission from seven groups on silicon. Between channels, a change in the insulator's conduction edge over the channel's valence edge was 0.68 eV off (root mean square), where 0.5 was allowed and predicting no change gives 0.70. A change of insulator was 0.69 eV off for electrons, against 0.64, and 0.87 for holes, against 0.92. Without silica, both were about twice as far off as predicting no change. Against internal photoemission, the conduction edges of insulators other than silica lay 0.5 eV too low on silicon, on average, and 0.5 eV too high on germanium. Barriers for holes were 0.7 eV too high on average, and Al₂O₃'s and HfO₂'s on silicon 0.9 to 2.3 eV too high. Nine of the alloy channels weren't compared, SiGe among them. The channel's gap, which the barrier for electrons subtracts, is unchecked, as are the density, the permittivity and the bonds.", "properties": {}}, "caveats": ["The potential feels no long-range field, and it sets where the ions near the interface end up, and so the interface's dipole. Melting eight pairs again in r²SCAN moved their mean barriers by up to 0.7 eV, and the standard errors leave that out.", "A stack has a gap if r²SCAN gives it over 0.3 eV at its one k-point. The others are averaged in, and the mean is unsound if they are the majority.", "By our own rule, a cell is partly crystallised if its cations' strongest Bragg peak is over half a perfect crystal's. Glassy ones have 0.15 to 0.4 of it, and some lie between.", "The hybrid's gaps of these glasses can miss those of real films by about 2 eV either way. Silica's is 9.9 eV against a measured 8.9 (Afanas'ev and Stesmans, 2000)."], "against_photoemission": "This very pair wasn't compared. In the check's AlN on Si, the insulator's conduction edge over the channel's valence edge is 1.70 eV below one group's measured value, and the barrier for holes is 0.53 eV below what follows from that group's gap of the insulator. This design may miss by another amount.", "percent_of_stacks_with_a_gap": 30.0, "channel_gap_ev": 1.117, "values": {"electron_barrier_ev": null, "hole_barrier_ev": null, "insulator_gap_ev": 4.263, "density_g_cm3": 2.8, "optical_permittivity": 3.955}, "standard_errors_of_sampling": {"electron_barrier_ev": 0.195, "hole_barrier_ev": 0.185, "insulator_gap_ev": 0.143, "density_g_cm3": 0.049, "optical_permittivity": 0.074}, "standard_deviation_between_stacks_ev": 0.553, "with_the_glass_edges_from": {"r2scan": {"electron_barrier_ev": null, "hole_barrier_ev": null}, "hse06": {"electron_barrier_ev": null, "hole_barrier_ev": null}, "dielectric_dependent_pbe0_at_rest": {"electron_barrier_ev": null, "hole_barrier_ev": null}}, "partly_crystallised_but_counted_with_the_rest": {"stacks": "0 of 10", "cells_of_the_glass": "0 of 5"}, "definitions": "The barrier for holes is the channel's valence edge less the insulator's, and that for electrons is the insulator's conduction edge less the channel's. By our own rule, the glass's valence edge passes over one filled level for every 20 anions, which in oxides usually puts it 0.2 to 0.7 eV under the highest, and with nitrogen can put it further. Its conduction edge passes over up to as many empty levels that are spread over fewer than ten atoms.", "notes_on_the_results": {"why_null": "Most of this design's stacks have no gap, so charge can cross their interfaces and pin the line-up. The mean barriers are left null, as are those of each stack with no gap."}, "run_times": ["r²SCAN and HSE06 on the channel's crystal in our DFT code (8 atoms): 26 s on 16 vCPUs (Intel Xeon).", "melt, quench and vibrations of the glass with PET-MAD, 6 runs (130 atoms): 1,259 to 3,785 s each on 4 vCPUs (AMD EPYC, Intel Xeon).", "r²SCAN relaxation of the glass in our DFT code, 5 runs (130 atoms): 117 to 394 s each on 16 vCPUs (AMD EPYC, Intel Xeon).", "levels of the glass in our DFT code, once with HSE06 and twice with dielectric-dependent PBE0, 5 runs (130 atoms): 137 to 277 s each on 16 vCPUs (AMD EPYC, Intel Xeon).", "r²SCAN relaxation of the glass in our DFT code, with no result: 255 s on 16 vCPUs (Intel Xeon).", "melt and quench of the insulator on the channel with PET-MAD, 10 runs (259 atoms): 1,031 to 1,644 s each on 16 vCPUs (AMD EPYC, Intel Xeon).", "r²SCAN relaxation of the stack in our DFT code, 10 runs (259 atoms): 80 to 393 s each on 16 vCPUs (AMD EPYC)."]}